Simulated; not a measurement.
{"formula": "InAs", "space_group": "F-43m", "property": "a dopant's or impurity's charge states, levels and formation energy", "of": {"defect": "interstitial Mo"}, "series": ["Guests between the atoms in InAs (F-43m)", "Mo between the atoms in different crystals"], "results": {"r²SCAN+rVV10": {"method": {"name": "r²SCAN+rVV10 supercell at one k-point, searched from several starting structures in PBEsol, corrected for its size, and set against HSE06's band edges, with the energies of the states that are stable or nearly so from a larger supercell of 128 atoms at four k-points", "program": "VASP 6.6.1 for the supercells and the alignment of the band edges, and our DFT code for the host's permittivities, gap in HSE06 and competing phases, with our own scripts for the search, the relaxations and the size correction", "known_error": "As it's run here, against 10 measured levels of interstitials (all in Si or Ge), this method was 0.08 eV off on average, or 7% of the gap (18% at worst), where guessing mid-gap is 27% off. Any that it didn't find in the gap (2) count as at its edge. That passed our mark. As it's run here, against 33 measured levels of 4d and 5d metals on a site (21 in Si or Ge), this method was 0.18 eV off on average, or 14% of the gap (35% at worst), and mostly too high, where guessing mid-gap is 26% off. Any that it didn't find in the gap (5) count as at its edge. That passed our mark. For impurities of all sorts it missed our pass mark in Ge, since it lacked over a fifth of the levels and it often mistook the change from one guest to another: 29 levels were 24% of the gap off on average, and mostly too high. The tests of the method as it's run here weren't blind: the calculation, and our rules for which values count, were refined after results on those cases had been seen, though nothing was fitted to them. Formation energies were checked only for 8 interstitial 3d metals in Si, and were 0.43 eV (16%) from measured ones on average, and mostly too low.", "formation_energies": "They are VASP's, all lowered by 0.06 eV, which is our DFT code's difference from it on single points at a charge of +2, each with its own elements. That is because VASP's PAW files here are lighter."}, "values": {"host_band_gap_in_HSE06_eV": 0.43, "stable_charges": [3, 2, 1, 0], "further_charges_may_be_stable": true, "transition_levels": [{"charges": "+3/+2", "above_valence_band_eV": 0.12, "below_conduction_band_eV": 0.3}, {"charges": "+2/+1", "above_valence_band_eV": 0.29, "below_conduction_band_eV": 0.13}, {"charges": "+1/0", "above_valence_band_eV": null, "below_conduction_band_eV": null}], "formation_energy_with_fermi_level_at_valence_band_top_eV": {"+4": 3.21, "+3": 2.55, "+2": 2.68, "+1": 2.97, "0": null}, "formation_energy_with_fermi_level_in_mid_gap_eV": 3.1, "growth_for_these_energies": {"favours_the_defect": "most", "chemical_potentials_from_elements_at_0_K_eV": {"Mo": -0.04}, "in_equilibrium_with": ["solid MoIn₄ from Alexandria", "solid Mo₅As₄ from the Materials Project"]}, "unpaired_electrons": {"+3": 3, "+2": 4, "+1": 5}}, "bader_charges": {"method": "Bader's partition of r²SCAN+rVV10's density in our DFT code, on VASP's structures and spins, in units of e. They are usually much smaller than formal charges.", "by_the_cell's_charge": {"+3": {"guest": 0.75, "nearest_neighbours": [{"element": "As", "count": 4, "mean_charge": -0.83, "in_the_perfect_crystal": -0.84}]}, "+2": {"guest": 0.64, "nearest_neighbours": [{"element": "In", "count": 5, "mean_charge": 0.82, "in_the_perfect_crystal": 0.84}, {"element": "As", "count": 4, "mean_charge": -0.86, "in_the_perfect_crystal": -0.84}]}, "+1": {"guest": 0.5, "nearest_neighbours": [{"element": "In", "count": 6, "mean_charge": 0.81, "in_the_perfect_crystal": 0.84}, {"element": "As", "count": 4, "mean_charge": -0.89, "in_the_perfect_crystal": -0.84}]}}}, "second_code": {"method": "Our DFT code repeated the stable states in r²SCAN+rVV10 as single points on VASP's structures and spins, with its own PAW files and its own energies of the elements. It then searched each for a lower electronic state, with the spin free and the atoms held. The structures, the band edges, any change in a larger supercell and any hydrogen-like estimate are taken from the first calculation, so those aren't checked.", "levels_above_valence_band": {"(+3/+2)": {"VASP_eV": 0.12, "dft_eV": 0.13, "difference_as_percent_of_the_gap": 0.9}, "(+2/+1)": {"VASP_eV": 0.29, "dft_eV": 0.29, "difference_as_percent_of_the_gap": 0.2}}, "formation_energy_from_the_elements_in_mid_gap": {"VASP_eV": 3.13, "dft_eV": 3.06, "difference_as_percent": -2.0}, "search_by_charge": {"+3": "It found no state more than 0.05 eV lower.", "+2": "It found no state more than 0.05 eV lower.", "+1": "It found no state more than 0.05 eV lower."}}}, "HSE06": {"method": {"name": "HSE06 supercell at one k-point, with the atoms relaxed from where r²SCAN+rVV10 left them after a search in PBEsol, and corrected for its size, with r²SCAN+rVV10's changes of energy in a larger supercell of 128 atoms at four k-points", "program": "Our DFT code, after the semilocal runs in VASP 6.6.1, with our own scripts for the search, the relaxations and the size correction", "known_error": "As it's run here, against 9 measured levels of interstitials (all in Si or Ge), this method was 0.13 eV off on average, or 12% of the gap (28% at worst), where guessing mid-gap is 26% off. Any that it didn't find in the gap (2) count as at its edge. That missed our pass mark, since it lacked over a fifth of the levels. It gave no value for 1 more. As it's run here, against 33 measured levels of 4d and 5d metals on a site (21 in Si or Ge), this method was 0.12 eV off on average, or 10% of the gap (32% at worst), and mostly too high, where guessing mid-gap is 26% off. Any that it didn't find in the gap (6) count as at its edge. That passed our mark. For impurities of all sorts it missed our pass mark in Ge, since it lacked over a fifth of the levels and it often mistook the change from one guest to another: 30 levels were 24% of the gap off on average, and mostly too high. The tests of the method as it's run here weren't blind: the calculation, and our rules for which values count, were refined after results on those cases had been seen, though nothing was fitted to them."}, "values": {"host_band_gap_eV": 0.43, "stable_charges": [3, 2, 1, 0], "further_charges_may_be_stable": true, "transition_levels": [{"charges": "+3/+2", "above_valence_band_eV": 0.06, "below_conduction_band_eV": 0.37}, {"charges": "+2/+1", "above_valence_band_eV": 0.23, "below_conduction_band_eV": 0.19}, {"charges": "+1/0", "above_valence_band_eV": null, "below_conduction_band_eV": null}], "capture_of_a_carrier": {"check_of_the_relaxation_energy": {"method": "r²SCAN+rVV10 in VASP, on its own structures, corrected for each cell's size", "in_the_first_supercell_at_one_k_point_eV": 0.21, "in_128_atoms_with_four_k_points_eV": 0.14, "note": "With those four the defect's level is a partly filled band, which can hide a real Jahn–Teller distortion, so that cell's value may itself be too low."}, "doubt": "In r²SCAN+rVV10 a larger supercell with four k-points makes the relaxation energy 33% lower. With those four the defect's level is a partly filled band, which can hide a real Jahn–Teller distortion, so that cell's value may itself be too low. Neither cell's value is known to be right. This capture's own is the first cell's, so it and the distance, Huang–Rhys factor, barrier and emission that go with it can't be trusted. The zero-phonon line doesn't depend on it.", "charge_before": 1, "captures": "hole", "zero_phonon_line_eV": 0.23, "relaxation_energy_eV": 0.22, "mean_phonon_energy_meV": 21, "huang_rhys_factor": null, "classical_barrier_to_nonradiative_capture_eV": null, "emission_peak_if_radiative_eV": null, "emission_width_at_300_K_eV": null}}}, "DD-RSH-CAM": {"method": {"name": "DD-RSH-CAM supercell at one k-point, with the atoms relaxed from where r²SCAN+rVV10 left them after a search in PBEsol, and corrected for its size, with r²SCAN+rVV10's changes of energy in a larger supercell of 128 atoms at four k-points", "program": "Our DFT code, after the semilocal runs in VASP 6.6.1, with our own scripts for the search, the relaxations and the size correction", "known_error": "As it's run here, against 9 measured levels of interstitials (all in Si or Ge), this method was 0.23 eV off on average, or 20% of the gap (54% at worst), and mostly too high, where guessing mid-gap is 26% off. Any that it didn't find in the gap (2) count as at its edge. That missed our pass mark, since it lacked over a fifth of the levels. It gave no value for 1 more. As it's run here, against 31 measured levels of 4d and 5d metals on a site (21 in Si or Ge), this method was 0.17 eV off on average, or 13% of the gap (32% at worst), and mostly too high, where guessing mid-gap is 25% off. Any that it didn't find in the gap (6) count as at its edge. That passed our mark. It gave no value for 2 more. For impurities of all sorts it missed our pass mark in Ge, since it lacked over a fifth of the levels and it often mistook the change from one guest to another: 30 levels were 23% of the gap off on average, and mostly too high. The tests of the method as it's run here weren't blind: the calculation, and our rules for which values count, were refined after results on those cases had been seen, though nothing was fitted to them."}, "values": {"host_band_gap_eV": 0.53, "stable_charges": [3, 2, 1, 0], "further_charges_may_be_stable": true, "transition_levels": [{"charges": "+3/+2", "above_valence_band_eV": 0.01, "below_conduction_band_eV": 0.52}, {"charges": "+2/+1", "above_valence_band_eV": 0.2, "below_conduction_band_eV": 0.33}, {"charges": "+1/0", "above_valence_band_eV": null, "below_conduction_band_eV": null}]}}}, "formation_energy_from_the_elements_in_mid_gap": {"about": "The guest comes from its element at 0 K, and any atom that it replaces returns to its own, so no compound limits their chemical potentials. The Fermi level is in the middle of HSE06's gap, and each method has its own lowest charge there. The elements have r²SCAN's structures and magnetic orders in each method, but for weak moments and moves worth under 0.05 eV, and any change that r²SCAN found in a larger supercell is added in each. Unless it's noted otherwise, the r²SCAN and rev-vdW-DF2 values are VASP's, shifted by our DFT code's difference from it on single points in r²SCAN. The HSE06 value comes from the same code and supercells as its levels, with no dispersion forces. The rev-vdW-DF2 value comes from single points in VASP on r²SCAN's structures and spins, at each charge within 0.5 eV of the lowest in r²SCAN. HSE06's and rev-vdW-DF2's formation energies haven't been checked against measurements. The charge in mid-gap is +2 in r²SCAN+rVV10, +2 in HSE06, +3 in rev-vdW-DF2. HSE06's value rests on elemental Mo, and a hybrid is poorly suited to a metal with partly filled d bands.", "r²SCAN+rVV10": {"program": "VASP, shifted towards our DFT code", "charge": 2, "energy_eV": 3.06}, "HSE06": {"program": "our DFT code", "charge": 2, "energy_eV": 2.9, "by_charge_with_fermi_level_at_valence_band_top_eV": {"+3": 2.41, "+2": 2.48, "+1": 2.71}}, "rev-vdW-DF2": {"program": "VASP, shifted towards our DFT code", "charge": 3, "energy_eV": 3.3}, "agreement": {"on_the_sign": "they agree", "spread_eV": 0.4, "spread_as_percent_of_the_mean_size": 13}}, "explaining_quantities": {"about": "These are for the first supercell, and the charges that came out stable, except those whose energy is only an estimate. Each functional relaxes from the last one's structure, and stops once it's predicted to gain under 8 meV more (16 in r²SCAN, after its first step), so distances may be a few hundredths of an Å off its own minimum, or still the last one's. One k-point can split bonds that should be equal, by as much as 6% for a soft centre in a narrow gap, and so a splitting of that size doesn't show a real distortion. A guest's move off its site may be false too. Orbitals are Kohn–Sham ones at the supercell's one k-point, which misses the band edges, and count from that functional's own valence-band top with no correction for the cell's charge, so they aren't transition levels. The nearest atoms needn't all be bonded.", "host_band_edges_on_r²SCAN+rVV10's_structure_with_the_mean_potentials_aligned": {"r²SCAN+rVV10": {"valence_band_top_eV": 0.0, "conduction_band_bottom_eV": 0.13}, "HSE06": {"valence_band_top_eV": -0.16, "conduction_band_bottom_eV": 0.26}}, "host_static_permittivity_in_HSE06_principal_values": [14.7, 14.7, 14.7], "r²SCAN+rVV10": {"moments_and_shares": "within VASP's atomic spheres", "by_charge": {"+3": {"nearest_atoms_Å": {"As": [2.54, 2.55, 2.58, 2.61], "In": [3.11]}, "largest_move_of_a_host_atom_Å": 0.22, "the_cell's_moment_μB": 3, "moment_on_the_guest_μB": 2.28, "highest_filled_orbital": {"eV": -0.06, "percent_on_the_guest": 55}, "lowest_empty_orbital": {"eV": 0.5, "percent_on_the_guest": 49}}, "+2": {"nearest_atoms_Å": {"As": [2.6, 2.6, 2.66, 2.68], "In": [3.03, 3.14, 3.14, 3.16, 3.17]}, "largest_move_of_a_host_atom_Å": 0.21, "the_cell's_moment_μB": 4, "moment_on_the_guest_μB": 2.79, "highest_filled_orbital": {"eV": 0.29, "percent_on_the_guest": 48}, "lowest_empty_orbital": {"eV": 0.74, "percent_on_the_guest": 50}}, "+1": {"nearest_atoms_Å": {"As": [2.68, 2.69, 2.7, 2.7], "In": [3.11, 3.11, 3.12, 3.12, 3.12, 3.12]}, "largest_move_of_a_host_atom_Å": 0.1, "the_cell's_moment_μB": 5, "moment_on_the_guest_μB": 3.26, "highest_filled_orbital": {"eV": 0.5, "percent_on_the_guest": 48}, "lowest_empty_orbital": {"eV": 1.36, "percent_on_the_guest": 21}}}}, "HSE06": {"moments_and_shares": "Hirshfeld's and Voronoi's, in our DFT code", "by_charge": {"+3": {"nearest_atoms_Å": {"As": [2.53, 2.53, 2.58, 2.62], "In": [3.12]}, "largest_move_of_a_host_atom_Å": 0.2, "the_cell's_moment_μB": 3, "moment_on_the_guest_μB": 2.28, "highest_filled_orbital": {"eV": -0.26, "percent_on_the_guest": 28}, "lowest_empty_orbital": {"eV": 0.85, "percent_on_the_guest": 34}}, "+2": {"nearest_atoms_Å": {"As": [2.59, 2.59, 2.66, 2.69], "In": [3.04, 3.14, 3.14, 3.16, 3.17]}, "largest_move_of_a_host_atom_Å": 0.18, "the_cell's_moment_μB": 4, "moment_on_the_guest_μB": 2.83, "highest_filled_orbital": {"eV": 0.14, "percent_on_the_guest": 30}, "lowest_empty_orbital": {"eV": 1.09, "percent_on_the_guest": 36}}, "+1": {"no_atom_moved_in_this_functional": true, "nearest_atoms_Å": {"As": [2.68, 2.69, 2.7, 2.7], "In": [3.11, 3.11, 3.12, 3.12, 3.12, 3.12]}, "largest_move_of_a_host_atom_Å": 0.1, "the_cell's_moment_μB": 5, "moment_on_the_guest_μB": 3.33, "highest_filled_orbital": {"eV": 0.4, "percent_on_the_guest": 31}, "lowest_empty_orbital": {"eV": 1.8, "percent_on_the_guest": 10}}}}, "DD-RSH-CAM": {"moments_and_shares": "Hirshfeld's and Voronoi's, in our DFT code", "by_charge": {"+3": {"nearest_atoms_Å": {"As": [2.54, 2.54, 2.59, 2.62], "In": [3.13]}, "largest_move_of_a_host_atom_Å": 0.19, "the_cell's_moment_μB": 3, "moment_on_the_guest_μB": 2.39, "highest_filled_orbital": {"eV": -0.33, "percent_on_the_guest": 2}, "lowest_empty_orbital": {"eV": 0.84, "percent_on_the_guest": 33}}, "+2": {"nearest_atoms_Å": {"As": [2.59, 2.59, 2.67, 2.69], "In": [3.05, 3.14, 3.14, 3.16, 3.17]}, "largest_move_of_a_host_atom_Å": 0.18, "the_cell's_moment_μB": 4, "moment_on_the_guest_μB": 2.93, "highest_filled_orbital": {"eV": 0.05, "percent_on_the_guest": 27}, "lowest_empty_orbital": {"eV": 1.09, "percent_on_the_guest": 34}}, "+1": {"no_atom_moved_in_this_functional": true, "nearest_atoms_Å": {"As": [2.68, 2.69, 2.7, 2.7], "In": [3.11, 3.11, 3.12, 3.12, 3.12, 3.12]}, "largest_move_of_a_host_atom_Å": 0.1, "the_cell's_moment_μB": 5, "moment_on_the_guest_μB": 3.4, "highest_filled_orbital": {"eV": 0.34, "percent_on_the_guest": 27}, "lowest_empty_orbital": {"eV": 1.89, "percent_on_the_guest": 9}}}}}, "structure": {"host": {"relaxed_in": "r²SCAN+rVV10", "relaxed_by": "our DFT code", "cell": {"a": 6.082}, "sites": [["In", "4a", 0, 0, 0], ["As", "4c", 0.25, 0.25, 0.25]], "starting_structure": "a measured one from the Crystallography Open Database"}, "defect_in_r²SCAN+rVV10": {"supercell_vectors_Å": [[9.123, 0.0, -9.123], [0.0, 9.123, -9.123], [9.123, 9.123, 0.0]], "the_16_nearest_atoms_from_the_guest_by_charge_Å": {"+3": [["As", -1.54, 1.37, 1.49], ["As", 1.49, 1.37, -1.54], ["As", 1.42, -1.62, 1.42], ["As", -1.45, -1.6, -1.46], ["In", -0.01, 3.11, -0.01], ["In", 3.19, -0.1, -0.01], ["In", -0.01, -0.1, 3.19], ["In", -3.22, -0.11, -0.02], ["In", -0.02, -0.1, -3.23], ["In", -0.02, -3.36, -0.02], ["As", 1.54, 4.47, 1.54], ["As", -1.57, 4.47, -1.57], ["As", 4.56, 1.44, 1.54], ["As", 1.54, 1.44, 4.56], ["As", -4.6, 1.43, -1.58], ["As", -1.58, 1.44, -4.6]], "+2": [["As", -1.58, 1.37, 1.54], ["As", 1.55, 1.37, -1.58], ["As", 1.43, -1.71, 1.44], ["As", -1.46, -1.7, -1.46], ["In", -0.01, 3.03, -0.01], ["In", 3.13, -0.16, -0.03], ["In", -0.04, -0.15, 3.14], ["In", -3.16, -0.16, 0.0], ["In", 0.0, -0.16, -3.16], ["In", -0.02, -3.42, -0.02], ["As", 1.53, 4.41, 1.54], ["As", -1.57, 4.41, -1.56], ["As", 4.55, 1.35, 1.54], ["As", 1.53, 1.35, 4.56], ["As", -4.59, 1.34, -1.56], ["As", -1.57, 1.35, -4.58]], "+1": [["As", 1.54, 1.55, -1.56], ["As", -1.55, 1.55, 1.55], ["As", 1.55, -1.57, 1.55], ["As", -1.55, -1.56, -1.55], ["In", 3.11, -0.02, -0.01], ["In", -3.11, -0.01, 0.0], ["In", -0.01, -0.02, 3.12], ["In", 0.0, -0.02, -3.12], ["In", 0.0, -3.12, 0.0], ["In", -0.01, 3.12, 0.0], ["As", 4.56, 1.51, 1.53], ["As", 1.53, 4.56, 1.54], ["As", 1.53, 1.51, 4.57], ["As", -1.55, 4.56, -1.54], ["As", 4.56, -1.55, -1.54], ["As", -4.58, 1.51, -1.54]]}}}, "notes": {"on all the methods": ["Charges from +4 to −4 were calculated, in a supercell of 54 atoms whose images lie 12.9 Å apart. There, at one mean-value k-point, away from Γ, VASP relaxed 86 defect structures with PBEsol, and then, with r²SCAN+rVV10, the best at each charge that the defect held. A relaxation stops, often at its first step in the second functional, once it is predicted to gain under 4 meV more in the first or 8 meV in the second (16 after its first step), and that gain is counted. One that runs out of steps may have up to 50 meV left. The size correction (after Kumagai and Oba) uses a static permittivity of 14.7, from our DFT code's perturbation theory with HSE06. Of the structures in PBEsol, 36 began from random places, at charges of +3, +2 and +1. Where PBEsol left other forms near the best there, the lowest few were relaxed in r²SCAN+rVV10 too. Last, five in PBEsol began from the best structure of a nearby charge. That stage found no clearly lower state that is counted. Since the first supercell's size can decide between close structures, one more of them, at a charge of +2, was relaxed in r²SCAN+rVV10 in a larger one too. No clearly lower state came of that.", "Only its likeliest places and some random ones were calculated, so a lower one may have been missed.", "A guest that takes a host atom's site, and leaves that atom between the others, can count as this defect too, but the search often misses such forms. The values aren't compared with those of the two as separate defects, which may cost less.", "Only the nearest neighbours are listed, so longer bonds may be left out.", "Every value leaves out spin–orbit coupling, which in r²SCAN+rVV10 narrows the host's gap by 0.11 eV (80%).", "The host was relaxed with its symmetry kept. On a coarser k-mesh that both codes took, VASP's gap with the supercell's PAW files differs from our DFT code's in HSE06 by −0.006 eV (−1.5%), and in DD-RSH-CAM by −0.042 eV (−7.8%). The conduction-band bottom is set by our DFT code's gap, so depths below it from VASP's cells would change by as much against VASP's own.", "DD-RSH-CAM's share of exact exchange comes from the electronic permittivity in HSE06, since r²SCAN nearly closes the gap, and wasn't made self-consistent. Fitted to the screening in the random-phase approximation on r²SCAN's bands, its inverse range is 1.17 Å⁻¹.", "Spin–orbit coupling closes the host's gap in r²SCAN, or nearly does, and may invert its bands, so that gap's change may understate how far the edges move.", "The search can still miss a lower structure. In 91 settled defects of a random sample, twelve further random starting structures at each charge that they held lowered the least energy at some Fermi level by over 0.1 eV in 11, in r²SCAN's first supercell. The median of those falls was 0.4 eV (17% of the gap), and the largest 1.9 eV. Counting unstable charges too, 27 of 424 states fell by over 0.1 eV. This record's values include no such further random structures.", "To scale any error here, 0.1 eV is 23% of this crystal's gap in HSE06. The tests and other runs of ours that the methods' notes cite mostly used earlier builds of the programs."], "on r²SCAN+rVV10": ["Aligned by the mean electrostatic potential, HSE06's valence-band top lies 0.16 eV below r²SCAN+rVV10's, and its conduction-band bottom 0.14 eV above r²SCAN+rVV10's, whose gap is 0.13 eV with the supercell's settings. Unless it is said below, a deep level stays put while those edges move, so its depth changes by that edge's shift.", "With r²SCAN+rVV10, VASP also relaxed the states that are stable or nearly so in a larger supercell, of 128 atoms whose images lie 17.2 Å apart, and corrected them likewise. That changed their energies by +0.14 eV at +3, +0.18 eV at +2 and 0.00 eV at +1. In that cell they and the perfect crystal were last relaxed with four k-points in place of one, which by itself changed their energies by up to 0.08 eV. The results include those changes, while the structures are the first cell's. Any other charge takes the change of the nearest one that was repeated. Counting from the valence-band top, the first cell alone gave (+3/+2) at 0.08 eV; (+2/+1) not settled; (+1/0) not settled. A still larger cell might move (+2/+1) and the formation energy by up to as much again, either way.", "The level (+1/0) isn't given: a further electron may well be held like the one before it, but this method can't show how deeply. It isn't known whether the defect can turn negative.", "At a charge of +3, with three unpaired electrons and 90% of the atoms' spin on one Mo, it has 4 As at 2.54 to 2.61 Å. At a charge of +2, with four unpaired electrons and 87% of the atoms' spin on one Mo, it has 4 As at 2.60 to 2.68 Å and 5 In at 3.03 to 3.17 Å. At a charge of +1, with five unpaired electrons and 85% of the atoms' spin on one Mo, it has 4 As at 2.69 Å and 6 In at 3.12 Å.", "From its element at 0 K, whatever else that would form, it costs 0.04 eV less.", "At a charge of −2 and −4 at least one starting structure didn't settle, or moved atoms too far out for this cell, and is left out. Where Mo has a partly filled d or f shell, its levels are less sure, since r²SCAN misplaces such a shell. That near the valence-band top, and at so high a charge, (+3/+2) and (+2/+1) may not lie in the gap at all, given the error of the correction for the cell's size.", "These further numbers aren't settled. By r²SCAN+rVV10's own states, at +4, +3, +2, +1, 0, −1, −2, −3 and −4, (+1/0) lies 1.18 eV inside the conduction band.", "These numbers aren't settled, and are only for information. With the Fermi level at the valence-band top, the formation energy came out at 3.40 eV or less at a charge of 0. A bound isn't a run's energy, but that of the next charge with a weakly bound carrier added.", "With the Fermi level at the valence-band top, the formation energy is 6.11 eV at a charge of −1, 7.94 eV at −2, 9.29 eV at −3 and 11.26 eV at −4. By these runs those charges are never stable, and in a larger cell the defect may not keep them.", "At a charge of +4, where it isn't stable, the last carriers may be the band's own, which only so small a cell holds near the defect. The size correction reaches 2.3 eV in the first supercell, so the energy at a charge of +4 is less sure. The level (+3/+2) lies inside r²SCAN's own valence band, and would leave the gap if it moved with that edge to HSE06's. The charge +2 is stable by only 0.08 eV, which is within this method's error, so it may not be stable at all.", "The chemical potentials rest on energies at 0 K in r²SCAN+rVV10, by our DFT code, of the elements, the host and any competing phases, each relaxed within its symmetry and searched for lower magnetic states in small cells. Those phases were picked from lists of known and predicted crystals by earlier calculations and learned potentials' estimates, so one may have been missed. Unmeasured cells that seem to be only the host with a little of the guest weren't counted.", "The potentials depend on a compound of which our lists have no measured structure. If it isn't really so stable, the defect would usually cost less."], "on HSE06": ["Our DFT code then relaxed the perfect cell and 14 of the defect's structures in HSE06, on the same lattice but without dispersion forces. The perfect cell's atoms hardly moved. The valence-band top is the perfect cell's highest level, moved by HSE06's step from its k-point to the true top, and the gap of 0.4 eV is HSE06's by our DFT code.", "At each structure's end our DFT code searched for a lower electronic state, with the net spin free. The atoms were held in that search, so it can miss a state that is lower only once they have moved. For the states that count it found none more than 0.03 eV lower.", "With r²SCAN+rVV10, VASP also relaxed the states that are stable or nearly so in a larger supercell, of 128 atoms whose images lie 17.2 Å apart, and corrected them likewise. That changed their energies by +0.14 eV at +3, +0.18 eV at +2 and 0.00 eV at +1. In that cell they and the perfect crystal were last relaxed with four k-points in place of one, which by itself changed their energies by up to 0.08 eV. HSE06 wasn't run in that cell, and its energies at those charges are given the same changes. A still larger cell might move a level by up to as much again, either way. Any other charge takes the change of the nearest one that was repeated.", "As the Fermi level rises through the gap, the defect's charge goes from +3 to +2, then +1, then 0. (+3/+2) lies 0.06 eV above the valence-band top and 0.37 eV below the conduction-band bottom. (+2/+1) lies 0.23 eV above the valence-band top and 0.19 eV below the conduction-band bottom. (+1/0) isn't settled: at a charge of 0, a further electron may well be held like the one before it, but this method can't show by how much. It isn't known whether the defect can turn negative.", "Counting from the valence-band top, the study from r²SCAN+rVV10's energies, in the same gap, has (+3/+2) at 0.12 eV; (+2/+1) at 0.29 eV; (+1/0) not settled.", "At a charge of +3, with three unpaired electrons and 75% of the atoms' spin on one Mo, it has 4 As at 2.53 to 2.62 Å. At a charge of +2, with four unpaired electrons and 70% of the atoms' spin on one Mo, it has 4 As at 2.59 to 2.69 Å and 3 In at 3.04 to 3.14 Å. At a charge of +1, with five unpaired electrons and 67% of the atoms' spin on one Mo, it has 4 As at 2.69 Å and 6 In at 3.12 Å.", "The defect's own relaxation in HSE06 gained 0.01 eV at +4, 0.01 eV at +3, 0.01 eV at +2, 0.00 eV at +1, 0.01 eV at 0, 0.20 eV at −1, 0.06 eV at −2, 0.04 eV at −3 and 0.02 eV at −4.", "At a charge of +1 the defect can capture a hole from the valence-band top, which frees 0.23 eV. The atoms then move, by 3.4 amu^½ Å in mass-weighted distance, and give 0.22 eV to phonons. Of that relaxation, 0.05 eV is the correction for the cell's size, mostly for the ions' polarisation beyond it. The motion and its forces are only those within the cell. By the forces that set off that motion, the phonons' mean energy is 21 meV. Any error in HSE06's gap passes into these energies. This isn't the light of a transition within Mo's own d or f shells, which wasn't calculated. This hybrid's light, as it's calculated here, wasn't checked against measurement. In r²SCAN+rVV10 a larger supercell with four k-points makes the relaxation energy 33% lower. With those four the defect's level is a partly filled band, which can hide a real Jahn–Teller distortion, so that cell's value may itself be too low. Neither cell's value is known to be right. This capture's own is the first cell's, so it and the distance, Huang–Rhys factor, barrier and emission that go with it can't be trusted. The zero-phonon line doesn't depend on it.", "At a charge of −2 and −4 at least one starting structure didn't settle, or moved atoms too far out for this cell, and is left out. Where Mo has a partly filled d or f shell, its levels are less sure, since its starting structures and spins come from semilocal functionals, and a hybrid too can misplace such a shell. That near the valence-band top, and at so high a charge, (+3/+2) and (+2/+1) may not lie in the gap at all, given the error of the correction for the cell's size.", "These further numbers aren't settled. By HSE06's own states, at +4, +3, +2, +1, 0, −1, −2, −3 and −4, (+1/0) lies 1.40 eV inside the conduction band.", "The charge +2 is stable by only 0.09 eV, which is within this method's error, so it may not be stable at all."], "on DD-RSH-CAM": ["Our DFT code then relaxed the perfect cell and 14 of the defect's structures in DD-RSH-CAM, on the same lattice but without dispersion forces. The perfect cell's atoms hardly moved. The valence-band top is the perfect cell's highest level, moved by DD-RSH-CAM's step from its k-point to the true top, and the gap of 0.5 eV is DD-RSH-CAM's by our DFT code. DD-RSH-CAM's share of exact exchange falls from 100% at short range to 8% at long range, which is the inverse of the crystal's electronic permittivity, and is half way between at 0.4 Å.", "At each structure's end our DFT code searched for a lower electronic state, with the net spin free. The atoms were held in that search, so it can miss a state that is lower only once they have moved. For the states that count it found none more than 0.03 eV lower.", "With r²SCAN+rVV10, VASP also relaxed the states that are stable or nearly so in a larger supercell, of 128 atoms whose images lie 17.2 Å apart, and corrected them likewise. That changed their energies by +0.14 eV at +3, +0.18 eV at +2 and 0.00 eV at +1. In that cell they and the perfect crystal were last relaxed with four k-points in place of one, which by itself changed their energies by up to 0.08 eV. DD-RSH-CAM wasn't run in that cell, and its energies at those charges are given the same changes. A still larger cell might move a level by up to as much again, either way. Any other charge takes the change of the nearest one that was repeated.", "As the Fermi level rises through the gap, the defect's charge goes from +3 to +2, then +1, then 0. (+3/+2) lies 0.01 eV above the valence-band top and 0.52 eV below the conduction-band bottom. (+2/+1) lies 0.20 eV above the valence-band top and 0.33 eV below the conduction-band bottom. (+1/0) isn't settled: at a charge of 0, a further electron may well be held like the one before it, but this method can't show by how much. It isn't known whether the defect can turn negative.", "Counting from the valence-band top, the study from r²SCAN+rVV10's energies, in HSE06's gap of 0.4 eV, has (+3/+2) at 0.12 eV; (+2/+1) at 0.29 eV; (+1/0) not settled. That puts (+3/+2) 0.30 eV and (+2/+1) 0.13 eV below HSE06's conduction-band bottom.", "At a charge of +3, with three unpaired electrons and 78% of the atoms' spin on one Mo, it has 4 As at 2.54 to 2.62 Å. At a charge of +2, with four unpaired electrons and 72% of the atoms' spin on one Mo, it has 4 As at 2.59 to 2.69 Å and 4 In at 3.05 to 3.16 Å. At a charge of +1, with five unpaired electrons and 68% of the atoms' spin on one Mo, it has 4 As at 2.69 Å and 6 In at 3.12 Å.", "The defect's own relaxation in DD-RSH-CAM gained 0.02 eV at +4, 0.01 eV at +3, 0.01 eV at +2, 0.00 eV at +1, 0.01 eV at 0, 0.13 eV at −1, 0.02 eV at −2, 0.04 eV at −3 and 0.02 eV at −4.", "At a charge of +2 the defect can capture an electron from the conduction-band bottom, which frees 0.33 eV. The atoms then move, by 3.4 amu^½ Å in mass-weighted distance, and give 0.21 eV to phonons, so the emission peaks at 0.13 eV. By the forces that set off that motion, the phonons' mean energy is 21 meV, and so the Huang–Rhys factor is 9.7. That makes the band 0.16 eV wide at half its height in the cold, and 0.25 eV at 300 K. The two states' parabolas cross 0.02 eV up, which is the classical barrier to capture without light. Any error in DD-RSH-CAM's gap passes into these energies. Stiff modes rule the phonons' mean energy, so the Huang–Rhys factor is a lower bound. This isn't the light of a transition within Mo's own d or f shells, which wasn't calculated. By these energies so much of what the capture frees goes to phonons that it would hardly give light, so its peak and width are only for information. This hybrid's light, as it's calculated here, wasn't checked against measurement.", "At a charge of −2 and −4 at least one starting structure didn't settle, or moved atoms too far out for this cell, and is left out. Where Mo has a partly filled d or f shell, its levels are less sure, since its starting structures and spins come from semilocal functionals, and a hybrid too can misplace such a shell. That near the valence-band top, and at so high a charge, (+3/+2) and (+2/+1) may not lie in the gap at all, given the error of the correction for the cell's size.", "These further numbers aren't settled. By DD-RSH-CAM's own states, at +4, +3, +2, +1, 0, −1, −2, −3 and −4, (+1/0) lies 1.54 eV inside the conduction band.", "The charge +2 is stable by only 0.10 eV, which is within this method's error, so it may not be stable at all."]}, "run_times": ["HSE06 single point, with a search for lower states, in our DFT code, 2 runs (54 to 55 atoms): 255 to 774 s each on 8 vCPUs (AMD EPYC, Intel Xeon).", "HSE06 relaxation, with a search for lower states, in our DFT code, 16 runs (54 to 55 atoms): 146 to 2,183 s each on 8 vCPUs (AMD EPYC, Intel Xeon).", "HSE06 band edges of the host in our DFT code (2 atoms): 5 s on 16 vCPUs (AMD EPYC).", "DD-RSH-CAM single point, with a search for lower states, in our DFT code, 2 runs (54 to 55 atoms): 230 to 682 s each on 8 vCPUs (AMD EPYC, Intel Xeon).", "DD-RSH-CAM relaxation, with a search for lower states, in our DFT code, 16 runs (54 to 55 atoms): 110 to 6,486 s each on 8 vCPUs (AMD EPYC, Intel Xeon).", "DD-RSH-CAM band edges of the host in our DFT code (2 atoms): 8 s on 16 vCPUs (AMD EPYC).", "HSE06 single point of a reference in our DFT code (1 atoms): 11 s on 8 vCPUs (AMD EPYC).", "r²SCAN+rVV10 single point, with a search for lower states, in our DFT code, 4 runs (54 to 55 atoms): 45 to 282 s each on 8 vCPUs (AMD EPYC, Intel Xeon).", "r²SCAN+rVV10 single point of a reference in our DFT code (1 atoms): 4 s on 8 vCPUs (AMD EPYC)."]}